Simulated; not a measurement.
{"formula": "K3Ac3ZrS8", "space_group": "R-3m", "property": "relaxed structure and formation energy", "method": {"name": "r²SCAN+rVV10", "program": "dft", "known_error": "On compounds with a large volume per atom in our tests, it missed measured formation enthalpies by 0.06 eV per atom and volumes by 1.7% on average."}, "notes": ["A learned potential took the relaxation's first steps, and DFT finished it. No distortion of lower symmetry was looked for, except any that an order of spins or orbitals brings, so the crystal may be unstable against one.", "The values with spin–orbit coupling rest on a further run, with no atom moved. All the others leave it out.", "The hull is built from a list of measured and predicted phases of these elements, in the same method. Most of those were relaxed by a learned potential and then loosely by DFT, which in a few left the potential's cell as it was.", "In our tests the cohesive energies of 22 transition metals missed by 0.4 eV per atom on average, and a compound carries its elements' errors in proportion.", "A label such as S1 counts that element's sites, in the structure's order.", "The formation energy is relative to bcc K, fcc Ac, ω-Zr (lower in r²SCAN+rVV10 than its usual form) and orthorhombic S₈.", "Our list of phases has no other structure of this formula, so none was compared.", "Actinium has no stable isotope, so this crystal is radioactive.", "The gap in r²SCAN+rVV10 is typically 20 to 30% too narrow, by our tests."], "structure": {"cell": {"a": 8.538, "c": 22.041}, "sites": [["K", "9d", 0.5, 0, 0.5], ["Ac", "9e", 0.5, 0, 0], ["Zr", "3a", 0, 0, 0], ["S", "6c", 0, 0, 0.2595], ["S", "18h", 0.1476, 0.8524, 0.0661]], "relaxed_in": "r²SCAN+rVV10", "before_relaxation": {"source": "a calculated one from the Alexandria database", "space_group": "R-3m", "cell": {"a": 8.579, "c": 22.458}, "sites": [["K", "9d", 0.5, 0, 0.5], ["Ac", "9e", 0.5, 0, 0], ["Zr", "3a", 0, 0, 0], ["S", "6c", 0, 0, 0.2609], ["S", "18h", 0.1481, 0.8519, 0.0648]]}}, "values": {"formation_energy_eV_per_atom": -2.092, "energy_above_hull_meV_per_atom": 53, "cohesive_energy_eV_per_atom": 5.08, "band_gap_eV": 2.53, "gap_is_direct": true, "least_direct_gap_eV": 2.53, "density_g_per_cm3": 4.1, "volume_Å3_per_atom": 30.92, "magnetic_order": "none", "formation_energy_with_spin_orbit_eV_per_atom": -2.091, "band_gap_with_spin_orbit_eV": 2.48, "least_direct_gap_with_spin_orbit_eV": 2.48, "dimensions_of_bonding": 3, "is_polar": false, "nearest_neighbours_Å": {"Zr–S": 2.62, "Ac–S": 2.95, "K–S": 3.2}, "neighbours": {"K": "6 S (2 at 3.20 and 4 at 3.22 Å) [KS₆ octahedron, angles 72 to 108°]", "Ac": "6 S (2 at 2.95 and 4 at 2.99 Å) [AcS₆ octahedron, angles 75 to 105°]", "Zr": "6 S at 2.62 Å [ZrS₆ octahedron]", "S1": "3 Ac at 2.95 Å and 3 K at 3.20 Å", "S2": "1 Zr at 2.62 Å, 2 Ac at 2.99 Å and 2 K at 3.22 Å"}, "lowest_mixture_of_other_formulas": [{"formula": "KAc5S8", "space_group": "I-4", "share_of_atoms": 0.467, "formation_energy_eV_per_atom": -2.478, "structure_is_from": "OQMD"}, {"formula": "K2ZrS3", "space_group": "C2/m", "share_of_atoms": 0.4, "formation_energy_eV_per_atom": -1.74, "structure_is_by_analogy": true}, {"formula": "KAcS2", "space_group": "R-3m", "share_of_atoms": 0.133, "formation_energy_eV_per_atom": -2.193, "structure_is_by_analogy": true}], "energy_above_that_mixture_meV_per_atom": 53}, "notes_on_the_results": {"notes": ["Through its 6 S, Ac shares edges with 4 Ac and 2 Zr. Through its 6 S, Zr shares edges with 6 Ac. That count leaves out K.", "No moments survive from a start with parallel spins.", "The band gap is direct, at Γ."]}, "run_times": {"relaxation_and_ground_state": ["The learned potential PET-MAD, first guess at the structure, which DFT may not use (15 atoms): 12 s on 4 vCPUs (Intel Xeon).", "r²SCAN+rVV10 single point, 3 runs (15 atoms): from 29 s (16 k-points) to 83 s (25 k-points, spin-polarised) on 4 vCPUs (Intel Xeon), summing to 2.6 min.", "r²SCAN+rVV10 relaxation (15 atoms, 25 k-points, 5 steps): 59 s on 16 vCPUs (Intel Xeon).", "r²SCAN+rVV10 single point with band energies (15 atoms, 25 k-points, bands at 35 k-points): 20 s on 16 vCPUs (Intel Xeon).", "r²SCAN+rVV10 single point with band energies (15 atoms, 25 k-points, bands at 3 k-points): 30 s on 4 vCPUs (Intel Xeon).", "r²SCAN+rVV10+SOC single point with band energies (15 atoms, 16 k-points, bands at 9 k-points): 1.8 min on 16 vCPUs (Intel Xeon).", "Together these used 63 vCPU-minutes."]}}